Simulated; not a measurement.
{"formula": "LiTlHPO3", "space_group": "C2", "property": "band gap", "method": {"name": "HSE06, without phonons or spin–orbit coupling, but for the values that name the coupling", "program": "dft", "known_error": "In our tests on 56 compounds of Tl, Pb or Bi, HSE06 without spin–orbit coupling missed the measured gap by 0.5 eV on average, and was usually too wide."}, "notes": ["HSE06's band edges were sought on its k-mesh, at points where the ground state's bands lie at or near their edges, and where its own levels pointed to a narrower gap. So a place that symmetry doesn't fix is usually taken from those bands, and is only rough.", "The change that spin–orbit coupling makes to the gap is from HSE06 made self-consistent with it.", "In our tests on 16 gaps under 4 eV, HSE06 with the coupling was 0.2 eV narrower than measured on average, and it can be 1 eV narrower in an ionic crystal.", "Coordinates of k are in the reciprocal axes of the conventional cell."], "values": {"band_gap_eV": 5.14, "gap_type": "indirect", "valence_top_at": "near k = (0, 0.49, 0)", "conduction_bottom_at": "near k = (0.7, 0, 0.35)", "least_direct_gap_eV": 5.28, "least_direct_gap_at": "near k = (0.56, 0, 0.37)", "band_gap_with_spin_orbit_eV": 4.79, "least_direct_gap_with_spin_orbit_eV": 4.89}, "structure": {"cell": {"a": 14.194, "b": 5.006, "c": 5.317, "beta": 90.73}, "sites": [["Li", "4c", 0.2483, 0, 0.1843], ["Tl", "4c", 0.0891, 0.0319, 0.7497], ["H", "4c", 0.0568, 0.6013, 0.2177], ["P", "4c", 0.1429, 0.4919, 0.3083], ["O", "4c", 0.1362, 0.1904, 0.268], ["O", "4c", 0.1494, 0.5633, 0.5871], ["O", "4c", 0.2202, 0.6218, 0.1512]], "relaxed_in": "r²SCAN+rVV10", "starting_structure": "a measured one from the Crystallography Open Database"}, "ground_state": {"method": "r²SCAN+rVV10", "program": "dft", "energy_above_hull_meV_per_atom": 1, "band_gap_eV": 4.47, "band_gap_with_spin_orbit_eV": 4.08, "magnetic_order": "none"}, "run_times": {"this_property": ["HSE06 single point with band energies, 2 runs (14 atoms): 20 s (30 k-points, bands at 5 k-points) and 23 s (36 k-points, bands at 9 k-points) on 16 vCPUs (AMD EPYC).", "HSE06+SOC single point with band energies (14 atoms, 30 k-points, bands at 5 k-points): 2.1 min on 16 vCPUs (AMD EPYC).", "Together these used 46 vCPU-minutes."]}}